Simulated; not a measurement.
{"formula": "SrCl2", "space_group": "Fm-3m", "property": "the electronic and static permittivities, Born charges and optical vibrations at Γ", "method": {"name": "the dielectric response, starting from the crystal as relaxed in revPBE", "program": "our DFT code", "run_in": "revPBE", "as_run": ["Our DFT code calculated the response to a field and the vibrations at Γ by perturbation theory in revPBE, for the relaxed crystal."], "by_quantity": ["birefringence: revPBE, of the electrons alone, at long wavelengths; in size", "refractive index: revPBE, of the electrons alone, at long wavelengths"], "in_general": "Perturbation theory gives the electronic permittivity and, except in most magnets, the Born charges. Where it can't take the ground state's functional, another stands in. Harmonic vibrations give the ions' part. Against measurements, r²SCAN's electronic permittivity was typically 5% off (HSE06's 2%), at worst 31% high or 66% low, and the top frequency 3%. Across 120 crystals, r²SCAN's static permittivity was typically 4% off below 20, and 21% above. Our DFT code gives the electrons' response and force constants. A repeat uses VASP. Our own scripts take slopes where runs give only forces or Berry phases, impose symmetry and sum rules, find the modes, and apply Gonze and Lee's formulas."}, "notes": ["Our DFT code calculated the response to a field and the vibrations at Γ by perturbation theory in revPBE, for the relaxed crystal."], "values": {"electronic_permittivity": 2.78, "static_permittivity": 9.8, "refractive_index": 1.666, "birefringence": 0, "lowest_optical_vibration_at_Γ_in_cm⁻¹": 111, "highest_vibration_at_Γ_without_the_longitudinal_shift_in_cm⁻¹": 161, "highest_vibration_at_Γ_with_the_longitudinal_shift_in_cm⁻¹": 209}, "structure": {"cell": {"a": 7.147}, "sites": [["Sr", "4a", 0, 0, 0], ["Cl", "8c", 0.25, 0.25, 0.25]], "relaxed_in": "revPBE", "starting_structure": "a measured one from the Crystallography Open Database"}, "notes_on_the_results": {"notes": ["Electronic permittivity ε∞, with the ions held: 2.78. Well below the gap and above the vibrations, the mean gives a refractive index of 1.666.", "Born charges in e, as means over directions: Sr +2.51, Cl −1.25.", "Static permittivity, with the ions free and the cell held: 9.78. The ions' part comes from the vibration at 111 cm⁻¹, whose kinetic energy is 55% Cl and 45% Sr.", "Optical vibrations at Γ, without the longitudinal shift, in cm⁻¹: 111* (×3), 161 (×3). Those marked * are infrared-active. The lowest one's kinetic energy is 55% Cl and 45% Sr, and the highest one's 100% Cl. With the field that a long polar wave brings, the highest frequency in any direction is 209 cm⁻¹, and that vibration's kinetic energy is 55% Cl and 45% Sr."]}, "run_times": {"this_calculation": ["Our DFT code, revPBE DFPT Γ-point phonons, permittivity and Born charges with their ground state (3 atoms, 5×5×5 k-mesh): 6 s on 4 vCPUs (Intel Xeon)."]}}